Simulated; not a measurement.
{"formula": "CrAu4", "space_group": "I4/m", "property": "magnetic ground state among collinear orders", "method": {"name": "r²SCAN", "program": "dft", "known_error": "On metals of V to Ni other than oxides and halides in our tests, it told rightly whether a magnet has a net moment or is an antiferromagnet in 82 of 96, made strong magnets' net moments 14% too large on average, and gave moments to 13 of 22 that have no magnetic order."}, "notes": ["The moments are spins alone, and a site's is that within a sphere whose radius is about 0.4 of its atom's shortest bond.", "The values with spin–orbit coupling rest on a further run, with no atom moved and the spins started along c. All the others leave it out.", "r²SCAN can give a metal moments that are too large, or that the real one lacks, and can choose the wrong order."], "caution": "Some of these results are doubtful; see the notes after them.", "values": {"magnetic_order": "antiferromagnetic", "kind_of_order_is_decided_in_this_method": true, "net_moment_μB_per_formula_unit": 0.0, "site_moments_μB": {"Cr": [3.78, -3.78]}, "with_spin_orbit": {"sizes_of_spin_moments_μB": {"Cr": 3.76}}, "without_it_on_the_same_k_points": {"sizes_of_spin_moments_μB": {"Cr": 3.78}}, "list_of_orders": [{"order": "the ground state's order (spins opposed in none of the Cr–Cr pairs at 4.08 Å, all at 5.02 Å and none at 6.48 Å)", "energy_meV_per_magnetic_atom": -91}, {"order": "spins opposed in none of the Cr–Cr pairs at 4.08 Å, half at 5.02 Å and all at 6.48 Å", "energy_meV_per_magnetic_atom": -70}, {"order": "spins opposed in all of the Cr–Cr pairs at 4.08 Å, half at 5.02 Å and half at 6.48 Å", "energy_meV_per_magnetic_atom": -17.9}, {"order": "spins opposed in all of the Cr–Cr pairs at 4.08 Å, half at 5.02 Å and none at 6.48 Å", "energy_meV_per_magnetic_atom": -15.7}, {"order": "parallel spins", "energy_meV_per_magnetic_atom": 0}]}, "structure": {"cell": {"a": 6.432, "c": 4.124}, "sites": [["Cr", "2a", 0, 0, 0], ["Au", "8h", 0.203, 0.397, 0]], "relaxed_in": "r²SCAN", "starting_structure": "a calculated one from the Materials Project"}, "measured": ["The measured magnetic order is antiferromagnetic, with ferromagnetic chains coupled antiferromagnetically (quoted by He et al., arXiv:2210.14069, 2022).", "A real order can be non-collinear, or repeat over a longer distance than any of the few arrangements that are calculated."], "ground_state": {"method": "r²SCAN", "program": "dft", "energy_above_hull_meV_per_atom": 0}, "notes_on_the_results": {"notes": ["By their coarse meshes of k-points, the list's energies can be several meV off.", "Spins are parallel out to 4.12 Å, and opposed in all of the Cr–Cr pairs at 4.99 Å and in none at 6.43 Å. The spins form alternating (100) layers, 3.2 Å apart.", "This is the lowest state found from six collinear starts. The list's distances and energies, per Cr, are from rougher runs with fewer k-points, on the structure relaxed from parallel spins. With the two compared states relaxed and with the full k-points, this state lies 98 meV per Cr below parallel spins. The list leaves out further states, from −7.6 up."]}}